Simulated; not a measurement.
{"formula": "Zr2VFe3", "space_group": "P6_3/mmc", "property": "magnetocrystalline anisotropy and orbital moments", "method": {"name": "r²SCAN with spin–orbit coupling, in the projected form, by second variation, summed by tetrahedra, without the spins' canting", "program": "dft", "known_error": "On 20 ferromagnetic metals in our tests, given their measured structures and orders, it had the measured easy direction for 16 and the anisotropy constant within a factor of two for 10, but another order can reverse its sign. r²SCAN has no unique form for spins that can tilt. On 60 random magnets with small cells, in the DFT code but with smearing, older PAW data and coarser k-meshes, the spin–orbit part in its multicollinear form, which we trust less, differed from the projected form's by a median of 21%, and had the other sign for 6."}, "notes": ["In the calculated order, spins are parallel out to 2.49 Å, and opposed in all of the Fe–V pairs at 2.54 Å and in none of the Fe–Fe pairs at 2.60 Å. The real crystal's pattern can be another.", "The anisotropy field is 2K/M, the magnetic hardness is √(K/μ₀M²), and the bound on the energy product is for a coercivity as large as that field.", "The anisotropy is for 0 K, and includes the dipolar energy. We haven't tested the orbital moments against measurements.", "The remaining notes are on the crystal's structure and ground state.", "r²SCAN puts the magnetic metals Cr, Fe and Co too low in energy beside many of their compounds, so one that has been made can seem unstable, most of all where that element is among its competing phases.", "r²SCAN can give a metal moments that are too large, or that the real one lacks, and can choose the wrong order."], "structure": {"cell": {"a": 5.091, "c": 8.216}, "sites": [["Zr", "4f", "1/3", "2/3", 0.0624], ["V", "2a", 0, 0, 0], ["Fe", "6h", 0.8299, 0.6598, 0.25]], "relaxed_in": "r²SCAN", "starting_structure": "a calculated one from the Alexandria database"}, "values": {"anisotropy_constant_MJ_per_m3": 1.23, "anisotropy_energy_meV_per_magnetic_atom": 0.18, "easy_axis": "c", "direction_is_clear_of_the_k_point_error": true, "anisotropy_field_T": 6.5, "magnetic_hardness_parameter": 2.6, "bound_on_the_energy_product_kJ_per_m3": 45, "spin_magnetisation_T": 0.48, "orbital_moments_μB": {"spins along c": {"Zr": -0.007, "V": -0.038, "Fe": 0.046}, "spins along a": {"Zr": -0.012, "V": -0.027, "Fe": 0.045}}}, "ground_state": {"method": "r²SCAN", "program": "dft", "energy_above_hull_meV_per_atom": 15, "magnetic_order": "ferrimagnetic"}, "notes_on_the_results": {"notes": ["Spin–orbit coupling is added to the collinear state by second variation. In r²SCAN the spin moments within atomic spheres are Zr −0.44, V −1.39, Fe 2.45 μB. The magnetic atoms are taken to be those of V and Fe.", "The easy axis is c. Spins at right angles to it, along a, cost 0.177 meV per magnetic atom more, so K = 1.23 MJ/m³, to within about 0.03 from the k-points and how they are summed.", "In meV per magnetic atom, the energy along a less that along c is made of +0.235 from spin–orbit coupling in second variation with smearing, +0.007 from removing the smearing and −0.064 from the dipolar fields between the atoms (without a sample's shape). Half the change in each element's spin–orbit energy is Zr +0.123, V +0.007, Fe +0.104. That splits what two elements cause together equally between them, and would add up to the first part if second order were exact.", "Orbital moments are means over a site's atoms, projected on orthogonalised (Löwdin) atomic orbitals, in second variation, and positive where parallel to the atom's spin.", "The dipolar part is summed over the spin density of the run without spin–orbit coupling. It leaves out each atom's field on itself, taking an atom to be all the points that lie nearest to it. With touching spheres as the atoms, it would be −0.065 meV per magnetic atom, in place of −0.064.", "In its projected form, r²SCAN sees the spin density only along the direction that is being tested, so a tilt of the spins away from that direction has no exchange field. Symmetry lets the spins cant when they lie along some of these directions. The projected form leaves out the energy of that canting, which can exceed the whole anisotropy, and reverse its sign.", "The finest k-mesh has 2,560 points. The directions' energies are summed on it by tetrahedra, which have no smearing but converge more slowly with the k-mesh. The density, the spin and orbital moments and the elements' shares have a Gaussian smearing of 0.1 eV. The PAW data and the cutoff, of 561 eV, are the defaults of the DFT code.", "The remaining notes are on the crystal's structure and ground state.", "Another structure of this formula, one built by analogy with a form of Zr₂VCo₃, in space group R-3m, lies 10 meV per atom below the crystal."]}, "run_times": {"this_property": ["r²SCAN single point (12 atoms, 320 k-points, spin-polarised): 58 s on 4 vCPUs (Intel Xeon).", "NumPy and SciPy, dipolar sum over the spin density: 12 s on 4 vCPUs (Intel Xeon).", "r²SCAN single point with force-theorem magnetic anisotropy, continued from the converged state (12 atoms, 320 k-points, 2,560-point k-mesh for the non-self-consistent bands, spin-polarised): 5.4 min on 4 vCPUs (Intel Xeon).", "Together these used 26 vCPU-minutes."]}}